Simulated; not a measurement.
{"formula": "Ni4AuAl5", "space_group": "P4/mmm", "property": "optical response and colour of a metal", "method": {"name": "r²SCAN", "program": "dft", "known_error": "In our tests on 21 metals, its reflectance near 633 nm missed the measured one by 4 percentage points in the median, but by 19 to 28 in copper, TiN and AuAl₂, and in an earlier test by 38 in VN."}, "notes": ["The spectrum is that of independent particles, without local fields or spin–orbit coupling. The free electrons' damping isn't calculated, but taken as 0.1 eV. The transitions between bands are smeared by 0.1 eV, and their lifetimes, which would smooth peaks and dips, are left out.", "A reflectance is a flat surface's at normal incidence, and the colour is that of its mirror reflection in daylight. They and ε are means over polarisations. The film is free-standing and has that mean ε, and the sunlight is AM1.5G. The sphere is far smaller than the wavelength, and a value for a range is a mean over photon energy.", "The lowest plasmon is taken as the first energy at which ε₁ rises through zero with an ε₂ under 2, or under 5 if that zero is sharp. The strongest peak of energy loss can lie far higher. Over 8 eV ε₁ often grazes zero, so the plasmon can be many eV wide, and another zero could have counted. Its energy hasn't been tested against measurement."], "values": {"unscreened_plasma_energy_of_free_electrons_eV": 6.66, "least_unscreened_plasma_energy_over_polarisations_eV": 5.88, "polarisation_of_plasmon_and_onset": "across c", "lowest_plasmon_eV": 17.59, "interband_onset_eV": null, "reflectance_percent": {"450 nm": 54, "550 nm": 49, "633 nm": 50, "650 nm": 49}, "permittivity_at_633_nm": {"ε1": -0.09, "ε2": 17}, "interband_ε2": {"0.5 eV": 35, "0.75 eV": 9.1, "1 eV": 4.2, "1.25 eV": 4.3, "1.5 eV": 5.8, "2 eV": 17, "3 eV": 10, "5 eV": 7.6}, "plasmonic_quality_−ε1/ε2_at_633_nm": 0.01, "colour_CIELAB": {"L*": 76, "a*": 1, "b*": -3, "C*": 3}, "sunlight_absorbed_by_an_opaque_piece_percent": 36, "daylight_through_a_10_nm_film_percent": 28, "width_of_hyperbolic_range_eV": 0.0, "absorption_of_a_small_sphere_in_water_um2_per_um3": {"400 to 700 nm": 18, "700 to 1350 nm": 8.7}, "mean_interband_ε2_from_800_to_2500_nm": 8.4}, "structure": {"cell": {"a": 2.888, "c": 15.096}, "sites": [["Ni", "2g", 0, 0, 0.2177], ["Ni", "2g", 0, 0, 0.4067], ["Au", "1a", 0, 0, 0], ["Al", "1d", 0.5, 0.5, 0.5], ["Al", "2h", 0.5, 0.5, 0.1254], ["Al", "2h", 0.5, 0.5, 0.3127]], "relaxed_in": "r²SCAN", "starting_structure": "a calculated one from the Alexandria database"}, "ground_state": {"method": "r²SCAN", "program": "dft", "energy_above_hull_meV_per_atom": 30, "magnetic_order": "none"}, "notes_on_the_results": {"notes": ["The free electrons' plasma energy is 6.66 eV (7.0 across c and 5.9 along c). The plasmon is given for light polarised across c, where the crystal conducts best. That polarisation's ε₁ first rises through zero at 1.64 eV, but with an ε₂ of 8.9 that is too damped to count as a plasmon. The lowest zero that is sharp, or has little loss, is the plasmon at 17.59 eV.", "Up to 8 eV, the mean ε₂ of the transitions between bands has local peaks of 17 at 2.5 eV, 10 at 4.2 eV and 9.2 at 5.5 eV. For light polarised across c, the ε₂ of the transitions between bands is already over 1 at 0.3 eV, the lowest energy that is looked at, so no onset is given. A clear window, in which it stays under 1 just above the plasmon, is looked for only where the plasmon lies under 5 eV.", "At 633 nm, by axis, ε is 1.4 + 13i across c and −3.1 + 26i along c. Depending on the polarisation, it reflects 45% across c and 60% along c, a contrast of 15 points.", "Between 0.5 and 5 eV, a small sphere of it in water absorbs with its most prominent peak at 3.48 eV, where its cross-section for each volume is 45 μm² per μm³ and ε is −0.72 + 6.7i for the polarisation that absorbs most. By 5 eV that cross-section has risen further, to 57. The sphere's plasmon needs ε₁ near −3.5 and a small ε₂.", "From 1.91 eV to 2.51 eV, ε₁ is negative for one polarisation and positive for another, and that is the widest of several such stretches. But to count as hyperbolic it has to be larger in size than ε₂ in both, and no such range is 0.05 eV wide. Within that stretch it comes nearest at 2.28 eV, where ε is 4.3 + 15i across c and −5.6 + 15i along c."]}, "run_times": {"this_property": ["r²SCAN single point with independent-particle optics (10 atoms, 484 k-points, 242-point k-mesh for the optics, 116 bands, k·p interpolation between the k-points): 88 s on 4 vCPUs (AMD EPYC)."]}}